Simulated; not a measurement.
{"material": "amorphous Hf₂Si₂O₅N₂", "defect": "Ru in place of Hf", "method": "These results are calculated by density functional theory, in the hybrid HSE06 unless a key names another functional. The film is modelled by 6 periodic cells, with no surface, which were chosen from 12 for a low energy, a wide gap and few dangling bonds. First the learned potential PET-MAD-S 1.6 quenched them from the melt at about 70 K/ps, with springs to keep hot anions from pairing. r²SCAN then aged each by keeping whichever of over 100 local disturbances lowered it, and r²SCAN+rVV10 relaxed it to zero stress. Plain r²SCAN then relaxed its atoms once more. Each site is a random Hf atom of a cell. The film only relaxes about the defect, and isn't melted or annealed with it, so an impurity that was there during growth may be bonded otherwise. Our plane-wave PAW DFT code relaxed each charge at fixed volume and spin, first in r²SCAN (500 eV) from distorted starts and from the neighbouring charges' structures, and then in HSE06 (450 eV) from the best of those, and at some sites also from the bond that two holes make in the cell with nothing added, at Γ. Spin–orbit coupling and zero-point motion are left out. Charged cells have Kumagai and Oba's correction, and vertical levels that of Gake et al., both in our own code, with the film's dielectric constants from perturbation theory in r²SCAN, at Γ in one to three of its cells. A carrier that is trapped away from the defect gets a point charge of its own, even in a neutral cell. Where such a neutral has one pair and no spin, the defect's point charge is shifted by the dipole of the ions' moves. With a distant carrier the correction is rough, and can be off by more than the error stated below.", "known_error": "In our tests, mostly on vacancies, H and main-group guests in oxides and nitrides, a site's thermodynamic level in HSE06 moved by 0.05 eV in VASP at the same structures (root mean square), by 0.2 in a cell four times as large, and by 0.2 with 60% more starts, which moved a mean of six sites by 0.1. Most hardly moved, and a few by 1 eV or more. Those starts moved HSE06's vertical levels by 0.4 eV, and formation energies in both HSE06 and r²SCAN by 0.2, apart from two sites in Si₃N₄. Where we compared them, HSE06's gaps of such cells lay from about 1.5 eV under measured ones (SiO₂ and AlN) to about 1 over (Nb₂O₅), so whether a level near an edge is in a real film's gap isn't settled.", "check_against_measurements": "We found no measured level of an identified defect in an amorphous nitride. In HSE06, eleven vertical levels in amorphous oxides were 0.9 eV from measured absorption, photoemission and detrapping energies (root mean square), which misses our bar of 0.6, though an absorption also has the attraction that these leave out. The error in a change was 1.2 eV, against 2.1 for predicting none. HSE06's thermodynamic levels in two silicate glasses failed against redox potentials in melts: under 80% of pairs were in order, and changes were worse than predicting none. A melt compensates each charge and these cells don't, and the errors follow the defect's charge, by about 1 eV for each unit.", "definitions": "A level is the Fermi level at which two relaxed charges are equal in energy, whatever barrier lies between them. A vertical level keeps the atoms of its first charge, and has no attraction between electron and hole. Each method's edges are its own highest filled and lowest empty levels of the same cell with nothing added. They can be tail states, and they and the film's own traps can lie on the miscoordinated atoms that a fast quench leaves. U is the level at which a charge gains an electron less that at which it loses one. It is given only at sites where every carrier is on or beside the defect, and the spin on the Ru changes in both steps with no bond between anions made or broken, so its mean needn't be the difference of the mean levels. A carrier counts as spread if under about half of it lies in a sphere of 15 atoms' volume. So small a cell can't hold a shallow, hydrogen-like state. A state with no unpaired electron is spin-restricted. Each method has its own state of each charge, which is the lowest that it found before any correction, except that one with a spread carrier has to be 0.7 eV lower to count, and one with a carrier trapped elsewhere 0.5 eV. Charges that weren't tried can be lower, as the film itself can trap further carriers. A bond is any contact within 0.45 Å of the covalent radii's sum that no third atom bridges at over 80°. But two cations, or two anions, that have two N or O neighbours in common count as bonded only if they share a filled orbital near the gap. Formation energies have the Fermi level at the method's own valence edge, and exchange atoms with hcp Ru and hcp Hf. They leave out what the glass itself gained, where undoing the defect shows a gain. If the Ru held all the change, its formal valence would be the charge plus 4. An atom's spin or share is that in its Voronoi cell. Where a state lists contacts between the film's cations, two that have an N or O neighbour in common appear only if they share a filled orbital near the gap. A real bond can be missing from that list.", "charges_tried": ["+2", "+1", "0", "−1", "−2"], "site": "5 of 6", "place_angstrom": [1.46, 0.13, 4.27], "bonds_of_the_Hf_that_was_there_in_r2scan": "O at 1.99, O at 2.03, N at 2.06, N at 2.09, O at 2.36, N at 2.44 Å", "the_host_cells_atoms_by_number_of_bonds_in_r2scan": {"Hf": {"4": 2, "5": 2, "6": 10, "7": 6}, "N": {"3": 11, "4": 8, "5": 1}, "O": {"2": 23, "3": 24, "4": 3}, "Si": {"4": 20}}, "structure_before_relaxing_made_from_the_r2scan_host": {"lattice_angstrom": [[10.618, -0.481, -0.106], [-0.513, 11.614, -0.284], [-0.089, -0.256, 11.61]], "positions_angstrom": {"Hf1": [6.09, 10.87, 4.7], "Hf2": [5.88, 0.7, 11.68], "Hf3": [9.76, 3.67, 6.21], "Hf4": [1.76, 4.45, 9.17], "Hf5": [2.47, 8.96, 8.69], "Hf6": [9.91, 1.91, 2.24], "Hf7": [2.86, 9.08, 4.97], "Hf8": [1.27, 7.53, 0.09], "Hf9": [4.61, 1.4, 3.72], "Hf10": [6.99, 8.47, 8.68], "Hf11": [1.08, 6.0, 3.4], "Hf12": [9.9, 6.25, 8.95], "Hf13": [1.81, 0.58, 9.73], "Hf14": [5.32, -0.4, 8.41], "Hf15": [8.43, -0.03, 9.3], "Hf16": [5.89, 6.72, 4.88], "Hf17": [1.42, 6.44, 6.51], "Hf18": [10.07, 9.62, 10.82], "Hf19": [10.38, 9.17, 7.0], "N20": [6.14, 7.63, 6.65], "N21": [10.36, 0.13, 10.39], "N22": [6.43, 0.44, 9.86], "N23": [4.68, 5.22, 5.79], "N24": [2.71, 1.22, 2.49], "N25": [1.7, 9.86, 3.48], "N26": [3.56, 3.17, 3.98], "N27": [1.33, 4.07, 2.5], "N28": [8.08, 9.82, 10.1], "N29": [0.23, 5.09, 7.69], "N30": [3.77, 3.9, 9.77], "N31": [4.62, 10.05, 6.0], "N32": [8.84, 2.13, 9.4], "N33": [4.44, 7.88, 3.98], "N34": [3.41, 7.6, 6.94], "N35": [6.13, 10.68, 0.53], "N36": [3.26, 1.52, 11.28], "N37": [-0.24, 3.24, 0.46], "N38": [10.15, 5.33, 4.83], "N39": [0.63, 1.97, 3.83], "O40": [10.26, 7.29, 3.1], "O41": [2.8, 5.41, 7.72], "O42": [8.35, 2.83, 2.98], "O43": [2.47, 7.1, 2.05], "O44": [5.02, 6.34, 1.87], "O45": [7.47, 2.22, 0.49], "O46": [5.77, 5.27, 11.04], "O47": [8.82, 7.84, 8.15], "O48": [6.4, 3.51, 9.19], "O49": [4.63, 1.17, 7.47], "O50": [4.69, 9.06, 8.51], "O51": [9.15, 0.14, 1.98], "O52": [9.87, 9.94, 2.9], "O53": [4.3, 8.8, 1.39], "O54": [5.83, 2.0, 2.27], "O55": [2.04, 4.97, 5.07], "O56": [7.78, 6.66, 4.2], "O57": [4.47, 3.91, 0.88], "O58": [8.12, 3.71, 7.21], "O59": [2.02, 1.0, 7.81], "O60": [5.23, 5.86, 8.55], "O61": [1.74, 7.43, 4.76], "O62": [2.45, 8.1, 10.43], "O63": [8.56, 4.93, 9.47], "O64": [5.99, 1.1, 5.02], "O65": [6.79, 4.5, 1.77], "O66": [2.13, 4.4, -0.09], "O67": [7.2, 9.95, 3.24], "O68": [10.13, 1.73, 6.39], "O69": [0.36, 5.96, 1.21], "O70": [8.37, 9.26, 0.91], "O71": [1.72, 9.71, 6.63], "O72": [3.01, 10.9, 9.09], "O73": [3.08, 0.7, 5.34], "O74": [7.27, -1.31, 8.09], "O75": [9.26, 10.97, 7.5], "O76": [0.87, 5.91, 10.16], "O77": [10.39, 10.8, 5.43], "O78": [0.55, 10.12, 9.12], "O79": [3.05, 3.07, 6.58], "O80": [-0.44, 8.03, 10.62], "O81": [4.67, 10.92, 3.02], "O82": [0.99, 2.65, 9.65], "O83": [9.69, 7.99, 5.55], "O84": [0.76, 7.8, 7.92], "O85": [1.76, -0.21, 0.22], "O86": [0.51, 9.14, 1.12], "O87": [6.41, 8.04, 10.59], "O88": [8.33, -0.1, 5.69], "O89": [3.76, 11.34, 0.65], "Si90": [7.13, 2.93, 1.91], "Si91": [9.35, 6.81, 4.5], "Si92": [3.2, 1.47, 6.83], "Si93": [5.55, 5.13, 0.95], "Si94": [10.17, 1.83, 10.39], "Si95": [4.04, 7.54, 2.38], "Si96": [8.38, 10.25, 2.23], "Si97": [0.35, 9.21, 2.73], "Si98": [4.81, 8.63, 6.88], "Si99": [9.75, 0.18, 6.35], "Si100": [8.0, 3.52, 8.86], "Si101": [7.07, 9.29, 11.37], "Si102": [0.84, 4.42, 0.93], "Si103": [4.27, 6.06, 7.24], "Si104": [4.78, 10.32, 1.49], "Si105": [3.4, 3.22, 11.27], "Si106": [2.08, 2.71, 3.21], "Si107": [3.43, 4.12, 5.36], "Si108": [5.3, 4.61, 9.61], "Si109": [2.92, 0.67, 0.92], "Ru110": [1.46, 0.13, 4.27]}}, "gap_in_hse06_ev": 4.62, "gap_in_r2scan_ev": 3.65, "levels": [{"charges": "+2/+1", "above_valence_edge_in_hse06_ev": 1.29, "below_conduction_edge_in_hse06_ev": 3.33, "above_valence_edge_in_r2scan_ev": 0.03, "notes_on_hse06": ["Here a carrier lies mainly on the film's atoms beyond the defect's first neighbours at charge +2, in a trap that the film has anyway or that the defect made."]}, {"charges": "+1/0", "above_valence_edge_in_hse06_ev": 1.0, "below_conduction_edge_in_hse06_ev": 3.62, "above_valence_edge_in_r2scan_ev": 0.6}, {"charges": "0/−1", "above_valence_edge_in_hse06_ev": 1.94, "below_conduction_edge_in_hse06_ev": 2.68, "above_valence_edge_in_r2scan_ev": 1.51}, {"charges": "−1/−2", "above_valence_edge_in_hse06_ev": 3.1, "below_conduction_edge_in_hse06_ev": 1.52, "above_valence_edge_in_r2scan_ev": 2.49}, {"charges": "+2/0", "above_valence_edge_in_hse06_ev": 1.14, "below_conduction_edge_in_hse06_ev": 3.48, "above_valence_edge_in_r2scan_ev": 0.32, "notes_on_hse06": ["Here a carrier lies mainly on the film's atoms beyond the defect's first neighbours at charge +2, in a trap that the film has anyway or that the defect made."]}], "vertical_levels": [{"from_charge": "+1", "to_charge": "0", "above_valence_edge_in_hse06_ev": 1.96, "below_conduction_edge_in_hse06_ev": 2.66}, {"from_charge": "0", "to_charge": "+1", "above_valence_edge_in_hse06_ev": 0.06, "below_conduction_edge_in_hse06_ev": 4.56}, {"from_charge": "0", "to_charge": "−1", "above_valence_edge_in_hse06_ev": 2.73, "below_conduction_edge_in_hse06_ev": 1.89}, {"from_charge": "−1", "to_charge": "0", "above_valence_edge_in_hse06_ev": 1.13, "below_conduction_edge_in_hse06_ev": 3.49}, {"from_charge": "−1", "to_charge": "−2", "above_valence_edge_in_hse06_ev": 4.03, "below_conduction_edge_in_hse06_ev": 0.59}, {"from_charge": "−2", "to_charge": "−1", "above_valence_edge_in_hse06_ev": 2.1, "below_conduction_edge_in_hse06_ev": 2.52}], "u_by_charge_in_hse06_ev": {"0": 0.94, "−1": 1.17}, "states_in_hse06": [{"charge": "+2", "unpaired_electrons": 2, "carriers": "some trapped elsewhere in the film", "lowest_of_the_charges_tried_at_fermi_levels": "below 1.14 eV", "formation_energy_in_r2scan_ev": 6.55, "correction_included_in_hse06_ev": 0.23, "bonds_of_the_added_Ru": "N at 1.91, O at 1.99, N at 2.01, O at 2.01, N at 2.25, O at 2.28 Å", "new_bonds_between_anions": ["N21–N28 at 1.49 Å"], "atoms_with_most_spin": [{"atom": "Ru110", "spin": 1.33}, {"atom": "N39", "spin": 0.29, "from_the_added_atom_angstrom": 1.9, "bonds": "Si at 1.76, Ru at 1.91, Hf at 2.12 Å"}, {"atom": "N25", "spin": 0.2, "from_the_added_atom_angstrom": 2.0, "bonds": "Si at 1.68, Ru at 2.01, Hf at 2.01 Å"}], "trapped_pairs": [{"what": "two holes, in a new bond", "mainly_on": [{"atom": "N21", "from_the_added_atom_angstrom": 5.5, "bonds": "N at 1.49, Si at 1.79, Hf at 2.25, Hf at 2.36, Hf at 2.70 Å"}, {"atom": "N28", "from_the_added_atom_angstrom": 6.0, "bonds": "N at 1.49, Si at 1.79, Hf at 2.06, Hf at 2.18 Å"}]}], "other_minima": [{"uncorrected_energy_over_this_in_hse06_ev": 0.72, "unpaired_electrons": 0, "carriers": "on or beside the defect"}, {"uncorrected_energy_over_this_in_hse06_ev": 0.94, "unpaired_electrons": 2}], "unpaired_electrons_tried_in_either_method": [0, 2], "starts": {"HSE06": 3, "r²SCAN": 18}, "largest_force_ev_per_angstrom": 0.018, "relaxed_positions_of_atoms_that_moved_over_0.15_angstrom": {"Hf2": [5.78, 0.78, 11.54], "Hf4": [1.67, 4.32, 9.16], "Hf6": [9.91, 1.98, 2.41], "Hf10": [7.04, 8.43, 8.36], "Hf15": [8.35, 0.18, 9.0], "Hf18": [10.24, 9.5, 10.92], "N21": [9.97, 0.02, 10.55], "N22": [6.4, 0.43, 9.71], "N27": [1.23, 3.97, 2.57], "N28": [8.45, 10.54, 10.22], "N35": [6.16, 10.85, 0.49], "N37": [-0.37, 3.21, 0.57], "N39": [0.72, 1.89, 3.98], "O45": [7.34, 2.28, 0.39], "O46": [5.63, 5.41, 11.07], "O47": [8.93, 7.97, 8.17], "O51": [9.11, 0.25, 2.12], "O66": [2.03, 4.25, -0.06], "O70": [8.53, 9.5, 0.78], "O82": [0.85, 2.43, 9.82], "O87": [6.86, 8.54, 10.33], "O88": [8.42, -0.19, 5.56], "Si94": [9.98, 1.81, 10.52], "Si99": [9.84, 0.17, 6.2], "Si101": [7.26, 9.75, 11.3]}}, {"charge": "+1", "unpaired_electrons": 1, "carriers": "on or beside the defect", "formation_energy_in_r2scan_ev": 6.58, "correction_included_in_hse06_ev": 0.04, "bonds_of_the_added_Ru": "N at 1.81, N at 1.91, O at 1.94, O at 1.97, N at 2.33, O at 2.41 Å", "atoms_with_most_spin": [{"atom": "Ru110", "spin": 0.68}, {"atom": "N25", "spin": 0.21, "from_the_added_atom_angstrom": 1.9, "bonds": "Si at 1.72, Ru at 1.91, Hf at 2.11 Å"}], "other_minima": [{"uncorrected_energy_over_this_in_hse06_ev": 0.1, "unpaired_electrons": 1}, {"uncorrected_energy_over_this_in_hse06_ev": 0.35, "unpaired_electrons": 1, "carriers": "some trapped elsewhere in the film"}, {"uncorrected_energy_over_this_in_hse06_ev": 0.51, "unpaired_electrons": 3}], "unpaired_electrons_tried_in_either_method": [1, 3], "starts": {"HSE06": 4, "r²SCAN": 21}, "largest_force_ev_per_angstrom": 0.03, "relaxed_positions_of_atoms_that_moved_over_0.15_angstrom": {"N25": [1.6, 9.96, 3.59], "N27": [1.16, 3.91, 2.59], "N39": [0.71, 1.7, 3.84], "O68": [10.12, 1.76, 6.2], "O88": [8.42, -0.16, 5.52]}}, {"charge": "0", "unpaired_electrons": 2, "carriers": "on or beside the defect", "lowest_of_the_charges_tried_at_fermi_levels": "above 1.14 eV and below 1.94 eV", "formation_energy_in_r2scan_ev": 7.18, "bonds_of_the_added_Ru": "N at 1.93, N at 1.99, O at 2.00, O at 2.01, N at 2.26, O at 2.31 Å", "atoms_with_most_spin": [{"atom": "Ru110", "spin": 1.32}, {"atom": "N39", "spin": 0.27, "from_the_added_atom_angstrom": 1.9, "bonds": "Si at 1.76, Ru at 1.93, Hf at 2.12 Å"}, {"atom": "N25", "spin": 0.22, "from_the_added_atom_angstrom": 2.0, "bonds": "Si at 1.69, Ru at 1.99, Hf at 2.04 Å"}], "other_minima": [{"uncorrected_energy_over_this_in_hse06_ev": 0.13, "unpaired_electrons": 0}, {"uncorrected_energy_over_this_in_hse06_ev": 0.51, "unpaired_electrons": 4}], "unpaired_electrons_tried_in_either_method": [0, 2, 4], "starts": {"HSE06": 3, "r²SCAN": 12}, "largest_force_ev_per_angstrom": 0.019, "relaxed_positions_of_atoms_that_moved_over_0.15_angstrom": {"O88": [8.4, -0.11, 5.54]}}, {"charge": "−1", "unpaired_electrons": 1, "carriers": "on or beside the defect", "lowest_of_the_charges_tried_at_fermi_levels": "above 1.94 eV and below 3.10 eV", "formation_energy_in_r2scan_ev": 8.69, "correction_included_in_hse06_ev": 0.25, "bonds_of_the_added_Ru": "O at 2.03, N at 2.04, N at 2.06, O at 2.08, N at 2.28, O at 2.29 Å", "atoms_with_most_spin": [{"atom": "Ru110", "spin": 0.75}], "other_minima": [{"uncorrected_energy_over_this_in_hse06_ev": 0.13, "unpaired_electrons": 3}], "unpaired_electrons_tried_in_either_method": [1, 3, 5], "starts": {"HSE06": 2, "r²SCAN": 17}, "largest_force_ev_per_angstrom": 0.013}, {"charge": "−2", "unpaired_electrons": 2, "carriers": "on or beside the defect", "lowest_of_the_charges_tried_at_fermi_levels": "above 3.10 eV", "formation_energy_in_r2scan_ev": 11.18, "correction_included_in_hse06_ev": 0.77, "bonds_of_the_added_Ru": "N at 2.06, N at 2.11, O at 2.13, N at 2.23, O at 2.32 Å", "atoms_with_most_spin": [{"atom": "Ru110", "spin": 1.65}], "other_minima": [{"uncorrected_energy_over_this_in_hse06_ev": 0.08, "unpaired_electrons": 0}, {"uncorrected_energy_over_this_in_hse06_ev": 0.85, "unpaired_electrons": 4}], "unpaired_electrons_tried_in_either_method": [0, 2, 4], "starts": {"HSE06": 3, "r²SCAN": 14}, "largest_force_ev_per_angstrom": 0.022, "relaxed_positions_of_atoms_that_moved_over_0.15_angstrom": {"Hf6": [9.87, 1.72, 2.24], "Hf7": [2.81, 9.2, 4.89], "Hf9": [4.42, 1.29, 3.78], "Hf19": [10.43, 9.24, 6.88], "N24": [2.6, 1.3, 2.41], "N27": [1.49, 4.19, 2.49], "N39": [0.59, 2.13, 3.84], "O42": [8.27, 2.62, 2.95], "O51": [9.21, -0.09, 1.89], "O52": [9.51, 9.57, 3.03], "O54": [5.7, 1.86, 2.22], "O65": [6.72, 4.39, 1.86], "O67": [6.95, 9.94, 3.09], "O70": [8.18, 9.11, 0.85], "O73": [3.28, 0.7, 5.42], "O81": [4.53, 10.84, 3.03], "O88": [8.39, -0.17, 5.52], "Si90": [7.02, 2.78, 1.94], "Si96": [8.25, 10.08, 2.19], "Si99": [9.81, 0.12, 6.2], "Ru110": [1.47, 0.28, 4.04]}}]}